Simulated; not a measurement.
{"formula": "ZrAl4C4", "space_group": "P-3m1", "property": "phonon-limited electrical resistivity", "method": {"name": "Harmonic phonons and their coupling to the electrons by linear response in r²SCAN, without spin–orbit coupling, and then the Boltzmann equation, whose result our own script scales to the converged plasma energy", "program": "dft", "known_error": "In our tests it gave 0.35 to 1.6 times the measured resistivities of 37 compounds, and typically 0.85 times."}, "notes": ["The mesh of phonons stands for a supercell 13 Å wide. The electrons' smearing of 0.4 eV, with which the phonons were calculated, can hide a weak charge-density wave. For the sums over the Fermi surface, the phonons and their coupling were interpolated onto a much denser mesh.", "The resistivity that is given without an axis is the inverse of the conductivity's mean over directions, the mean free path is a mean too, and the plasma energy a root mean square.", "In our tests on 20 superconductors, λ in r²SCAN was typically 1.5 times the value inferred from experiment."], "caution": "Some of these results are doubtful; see the notes after them.", "structure": {"cell": {"a": 3.34, "c": 21.992}, "sites": [["Zr", "2d", "1/3", "2/3", 0.0618], ["Al", "2c", 0, 0, 0.1662], ["Al", "2c", 0, 0, 0.3519], ["Al", "2d", "1/3", "2/3", 0.5452], ["Al", "2d", "1/3", "2/3", 0.7314], ["C", "1a", 0, 0, 0], ["C", "1b", 0, 0, 0.5], ["C", "2c", 0, 0, 0.2542], ["C", "2d", "1/3", "2/3", 0.6323], ["C", "2d", "1/3", "2/3", 0.8747]], "relaxed_in": "r²SCAN", "starting_structure": "a calculated one from the Materials Project"}, "values": {"resistivity_300K_microohm_cm": 96, "resistivity_by_axis_300K_microohm_cm": {"a": 65, "c": 1400}, "resistivity_rise_300K_percent_per_K": 0.48, "resistivity_77K_microohm_cm": 6.7, "resistivity_of_8nm_wire_along_best_of_three_axes_300K_microohm_cm": 99, "current_weighted_mean_free_path_300K_nm": 6.7, "drude_lifetime_300K_fs": 16, "electronic_thermal_conductivity_by_wiedemann_franz_300K_W_per_m_K": 7.7, "plasma_energy_eV": 1.8, "plasma_energy_by_axis_eV": {"a": 2.2, "c": 0.28}, "root_mean_square_fermi_speed_1e6_m_per_s": 0.36, "states_of_both_spins_at_fermi_level_per_eV_per_atom": 0.11, "electron_phonon_coupling_lambda": 0.23, "transport_electron_phonon_coupling": 0.33, "phonon_energy_below_which_half_of_the_transport_coupling_lies_meV": 44, "phonon_energy_below_which_half_of_the_resistivity_at_77K_lies_meV": 20}, "ground_state": {"method": "r²SCAN", "program": "dft", "energy_above_hull_meV_per_atom": 18, "magnetic_order": "none"}, "notes_on_the_results": {"notes": ["The ground state is a semimetal, whose bands overlap by under 0.5 eV, so the values depend strongly on where the functional puts the bands' edges. Two such crystals that we compared with measurements got only about a third of their measured resistivities.", "In μΩ cm, the resistivity is 1207 times the transport coupling, λ_tr, over the square of the plasma energy in eV, times 0.78 for how fully 300 K excites the phonons, and times 0.96 for the rest: the current favours the states that scatter least, and the bands change within kT of the Fermi level. The rise with temperature and the value at 77 K are by Ziman's formula, which at 77 K lay 10 to 80% above the full Boltzmann equation in our tests.", "The wire is a square one along a, the best of three directions at right angles, whose walls scatter every electron diffusely. Wires in other directions may differ: in our two tests on cubic metals, they gave up to 7% more in NiAl, and about twice as much in ReO₃.", "The mean free path isn't scaled to the converged plasma energy, and its convergence with the mesh for the Fermi surface wasn't checked. With an eighth of the points on the mesh for the Fermi surface, the resistivity comes out within 1%, and the wire's differs by 1%. The density of states on the mesh for the Fermi surface is 8% below the converged one, so λ is probably about as much too low. The figure that is given for the states at the Fermi level is the converged one, and not the mesh's. There were 2 runs, in which the phonons' mesh, the k-points and the Fermi surface's mesh stood for supercells of the following widths. At 13, 27 and 80 Å, the Fermi surface wasn't well resolved, and λ was 0.22. The run at 13, 27 and 107 Å gave this result. The phonons' own mesh wasn't refined. At q = (0, 0, 0.5) and q = (0.5, 0, 0.5) in the reciprocal axes of the cell that is given, where a distortion would double the primitive cell, the phonons are merely interpolated, so an instability there could be missed."]}, "run_times": {"this_property": ["r²SCAN single point (18 atoms, 98 k-points): 9 s on 4 vCPUs (AMD EPYC).", "r²SCAN single point (18 atoms, 450 k-points): 7 s on 16 vCPUs (AMD EPYC).", "r²SCAN relaxation (18 atoms, 225 k-points, 3 steps): 8 s on 16 vCPUs (AMD EPYC).", "r²SCAN DFPT electron–phonon coupling with its ground state, Boltzmann resistivity and Eliashberg equations, 2 runs (18 atoms, 128 k-points, 16-point q-mesh): 37 min (3,456-point fine k- and q-mesh) and 38 min (8,192-point fine k- and q-mesh) on 60 vCPUs (Intel Xeon).", "Together these used 75 vCPU-hours."]}}